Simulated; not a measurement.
{"formula": "Ag2TeF6", "space_group": "P4_2/mnm", "property": "relaxed structure and formation energy", "method": {"name": "r²SCAN", "program": "our DFT code", "known_error": "On oxides and halides in our tests, it missed measured formation enthalpies by 0.07 eV per atom and volumes by 1% on average. Its competing phases and elements may have used one too. Put on one zero, their energies agreed within 0.13 meV per atom in nine of ten, but about one magnetic run in fifty ended in another state."}, "notes": ["A learned potential took the relaxation's first steps, and DFT finished it. No distortion of lower symmetry was looked for, except any that an order of spins or orbitals brings, so the crystal may be unstable against one.", "The values with spin–orbit coupling rest on a further run, with no atom moved. All the others leave it out. In our tests on six compounds, our DFT code and VASP differed by 0.01 eV per atom on average in the coupling's effect on the formation energy.", "The hull is built from a list of measured and predicted phases of these elements, in the same method. Most of those were relaxed by a learned potential and then loosely by DFT, which in a few left the potential's cell as it was.", "In our tests the cohesive energies of 22 transition metals missed by 0.4 eV per atom on average, and a compound carries its elements' errors in proportion.", "A label such as F1 counts that element's sites, in the structure's order.", "The formation energy is relative to fcc Ag, trigonal Te and F₂ molecules.", "Our list of phases has no other structure of this formula, so none was compared.", "r²SCAN puts Cu's and Ag's filled d levels too high, so such a compound's gap is typically 1 to 2 eV too narrow, and can close."], "values": {"formation_energy_eV_per_atom": -1.693, "energy_above_hull_meV_per_atom": 91, "cohesive_energy_eV_per_atom": 3.17, "band_gap_eV": 2.92, "gap_is_direct": false, "least_direct_gap_eV": 3.32, "density_g_per_cm3": 4.92, "volume_Å3_per_atom": 17.16, "magnetic_order": "none", "formation_energy_with_spin_orbit_eV_per_atom": -1.681, "band_gap_with_spin_orbit_eV": 2.82, "least_direct_gap_with_spin_orbit_eV": 3.21, "dimensions_of_bonding": 3, "is_polar": false, "nearest_neighbours_Å": {"Te–F": 2.08, "Ag–F": 2.4}, "neighbours": {"Ag": "6 F (2 at 2.40, 2 at 2.46 and 2 at 2.51 Å) [AgF₆ octahedron, angles 67 to 103°]", "Te": "6 F at 2.08 Å [TeF₆ octahedron, angles 83 to 97°]", "F1": "1 Te at 2.08 Å and 2 Ag at 2.46 Å", "F2": "1 Te at 2.08 Å and 2 Ag at 2.40 and 2.51 Å"}, "shortest_distances_of_other_pairs_Å": {"Ag–Ag": 3.58}, "lowest_mixture_of_other_formulas": [{"formula": "AgTeF5", "space_group": "Pnma", "share_of_atoms": 0.778, "formation_energy_eV_per_atom": -1.963, "structure_is_by_analogy": true}, {"formula": "AgF", "space_group": "P6_3/mmc", "share_of_atoms": 0.222, "formation_energy_eV_per_atom": -1.159, "structure_is_from": "our own calculations"}], "energy_above_that_mixture_meV_per_atom": 91}, "structure": {"cell": {"a": 5.33, "c": 10.876}, "sites": [["Ag", "4e", 0, 0, 0.3356], ["Te", "2a", 0, 0, 0], ["F", "4f", 0.2758, 0.2758, 0], ["F", "8j", 0.3163, 0.3163, 0.3567]], "relaxed_in": "r²SCAN", "before_relaxation": {"source": "a calculated one from the Open Quantum Materials Database", "space_group": "P4_2/mnm", "cell": {"a": 5.206, "c": 10.759}, "sites": [["Ag", "4e", 0, 0, 0.333], ["Te", "2a", 0, 0, 0], ["F", "4f", 0.2807, 0.2807, 0], ["F", "8j", 0.3136, 0.3136, 0.3544]]}}, "notes_on_the_results": {"notes": ["Through its 6 F, Ag shares edges with 1 Ag and 1 Te, and corners with 4 Ag (Ag–F–Ag 118°) and 4 Te. Through its 6 F, Te shares edges with 2 Ag, and corners with 8 Ag.", "The AgF in the mixture lies 20 meV per atom below a measured form, which is in space group Fm-3m (COD 9008598).", "The relaxed crystal is itself among the listed phases, one from OQMD.", "No moments survive from a start with parallel spins.", "The band gap is indirect, from A to R. The least direct gap lies at a point near k = (0.3, 0.29, 0). Here k is in the reciprocal axes of the conventional cell."]}, "run_times": {"relaxation_and_ground_state": ["The learned potential PET-MAD, first guess at the structure, which DFT may not use (18 atoms): 10 s on 4 vCPUs (Intel Xeon).", "Our DFT code, r²SCAN single point, 2 runs (18 atoms): 7 s (18 k-points) and 17 s (36 k-points, spin-polarised) on 4 vCPUs.", "Our DFT code, r²SCAN relaxation, 2 runs (18 atoms): 24 s (128 k-points, 2 steps) and 25 s (36 k-points, 7 steps) on 4 vCPUs (Intel Xeon).", "Our DFT code, r²SCAN single point with band energies, 2 runs (18 atoms, 36 k-points, bands at 43 k-points): 9 to 10 s each on 16 vCPUs (AMD EPYC).", "Our DFT code, r²SCAN single point with band energies, 2 runs (18 atoms, 36 k-points): 12 s (bands at 15 k-points) and 16 s (bands at 25 k-points) on 4 vCPUs (AMD EPYC).", "Our DFT code, r²SCAN+SOC single point with band energies (18 atoms, 18 k-points, bands at 10 k-points): 12 s on 16 vCPUs (AMD EPYC).", "Together these used 16 vCPU-minutes."]}}